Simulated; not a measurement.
{"formula": "ZrFe2GeC", "space_group": "Cmcm", "property": "orbital make-up of the electronic states", "method": {"name": "r²SCAN, with Löwdin's projections of the states", "program": "our DFT code", "known_error": "In our tests on 61 crystals, our DFT code and VASP agreed within 0.05 eV on a centre and 1 point on a share nine times in ten, but another choice of orbitals often changes a share by 10 to 60% of itself, and typically moves a centre by 0.1 eV, or by 0.3 for an early metal's d and 0.7 for a metal's p."}, "notes": ["Our DFT code projects the states on free atoms' orbitals, made orthogonal by Löwdin's method, and our own script averages over energy, so counts and shares are approximate.", "A shell's centre is the mean energy of the middle 80% of its filled states, over all its element's atoms, and its marks are the means around their 10% and 90% points. Its count includes its share of the bonds, so a formally empty shell has one too.", "Energies are from the Fermi level, and states are counted down to −12 eV, or −17 for Zr 4d, Ge 4s, Ge 4p and C 2p. A shell may have gaps between its marks, so its centre is a mean and needn't be a level. Weight in a distant band can pull a mark far out, and the centre too.", "Densities of states are of both spins, and are converged to about 5%, except beside narrow peaks and in dips. Those at the Fermi level are averaged over about 0.1 eV, so beside a steep edge they take in its tail.", "The rest of the states lies in shells that aren't named, such as most elements' outer s, or in no orbital, as between the atoms. Most metals' empty p shells aren't projected on, so their neighbours' counts and shares take in part of that weight.", "The remaining notes are on the crystal's structure and ground state.", "r²SCAN puts the magnetic metals Cr, Fe and Co too low in energy beside many of their compounds, so one that has been made can seem unstable, most of all where that element is among its competing phases.", "r²SCAN can give a metal moments that are too large, or that the real one lacks, and can choose the wrong order."], "structure": {"cell": {"a": 3.44, "b": 10.885, "c": 7.023}, "sites": [["Zr", "4c", 0, 0.4656, 0.25], ["Fe", "8f", 0, 0.1617, 0.0527], ["Ge", "4c", 0, 0.7408, 0.25], ["C", "4a", 0, 0, 0]], "relaxed_in": "r²SCAN", "starting_structure": "a calculated one from the Alexandria database"}, "values": {"filled_shells": {"Zr 4d": {"electrons_per_atom": 2.9, "centre_eV": -3.09, "lower_mark_eV": null, "upper_mark_eV": -0.6}, "Fe 3d": {"electrons_per_atom": 6.8, "centre_eV": -2.82, "lower_mark_eV": -5.1, "upper_mark_eV": -0.8}, "Ge 4s": {"electrons_per_atom": 1.4, "centre_eV": -9.91, "lower_mark_eV": -11.0, "upper_mark_eV": -6.4}, "Ge 4p": {"electrons_per_atom": 3.2, "centre_eV": -3.99, "lower_mark_eV": -6.0, "upper_mark_eV": -1.3}, "C 2p": {"electrons_per_atom": 3.4, "centre_eV": -4.24, "lower_mark_eV": -5.8, "upper_mark_eV": -1.6}}, "states_at_the_fermi_level_per_eV_per_atom": 0.3, "mean_states_per_eV_per_atom_in_ranges_from_the_fermi_level": {"−1.5 to 0 eV": 0.62, "−0.3 to 0 eV": 0.45, "0 to 0.3 eV": 0.36, "0 to 1.5 eV": 0.63}, "shares_at_the_fermi_level_percent": {"Fe 3d": 58, "Zr 4d": 28, "C 2p": 5, "Ge 4p": 5, "Ge 4s": 1, "the rest": 4}, "states_at_the_fermi_level_per_eV_per_atom_of_its_element": {"Zr 4d": 0.41, "Fe 3d": 0.43, "Ge 4s": 0.009, "Ge 4p": 0.074, "C 2p": 0.079}}, "ground_state": {"method": "r²SCAN", "program": "our DFT code", "energy_above_hull_meV_per_atom": 131, "magnetic_order": "antiferromagnetic"}, "notes_on_the_results": {"notes": ["Part of Zr 4d lies far down, among the s bands, which pull its lower mark down to −8.4 eV, so that isn't given as a value.", "Within 1.5 eV of the Fermi level the density of states, per eV and atom and averaged over about 0.1 eV, is highest (1.00) at +1.25 eV. It stays above half of that from +0.43 to +1.43 eV. Within 1.5 eV of the Fermi level it is lowest (0.28) at +0.05 eV."]}, "run_times": {"this_property": ["Our DFT code, r²SCAN single point with density of states (20 atoms, 200 k-points, 1,140-point k-mesh for the density of states, spin-polarised): 2.6 min on 16 vCPUs (AMD EPYC)."]}}